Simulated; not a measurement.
{"material": "amorphous SiO₂/largely crystalline HfO₂ with an oxide layer of Nb", "family": "dipole layers between amorphous silica and largely crystalline hafnia", "design": {"dopant": "Nb", "codopant": null, "share": 50}, "added_cations_1e14_per_cm2": {"Nb": 7.26}, "method": "Learned potentials made this structure. NEP89 quenched the two films, and PET-MAD relaxed them, and then, with every mass set to 25 u, melted the middle of the stack at 5000 K, held it at 3200 K for 4.5 ps, cooled it to 1400 K in 9 ps and then to 100 K, and relaxed it. r²SCAN at 500 eV (PAW, Γ point, dipole correction) then relaxed it for up to 12 steps, towards 0.12 eV/Å. Atoms tagged 0 stayed where the potentials put them, and those tagged 2 moved as one body. The undoped stacks' and crystalline oxides' values were calculated beforehand in the DFT code, with the same PAW files. A threshold shift is the vacuum step of a blank, which is the same stack with a layer of HfO₂, less this stack's.", "check_against_measurements": "This method missed its check: for six elements, differences between mean shifts were 0.32 V off, where 0.25 was allowed and predicting no change gives 0.44. That supports a large change's direction, and not its size. The other quantities are unchecked. No measured shift was compared for Nb.", "limits": "There is no silicon channel, gate metal or fixed charge, and the layer was put at the interface by hand. The potentials have no explicit long-range electrostatics. PET-MAD's energies favour large dipoles more than r²SCAN's do, so it probably exaggerates differences between layers. The slab's free faces can set its gap. The melt's height is fixed by an assumed volume for each oxide, which the added thickness mostly repeats.", "note": "This is one small glass. Its step scatters from glass to glass by 0.6 to 1.2 V, depending on the layer, so only the mean of many is a prediction. A state's shares are as the DFT code divides it among the atoms, and another division would give other shares.", "zero_of_the_shifts": "The blank only adds HfO₂ to HfO₂, which should shift nothing, yet its vacuum step lies 0.26 ± 0.05 V from that of the stack with no layer, for an unknown cause. So the zero of these shifts is unsure by about that much, and those from the blank were mostly more negative than the measured ones. This layer's mean shift is negative from the blank and positive from the stack with no layer, so the calculation doesn't show which way it moves a threshold.", "threshold_shift_of_all_cells_V": {"mean": -0.194, "standard_error": 0.054, "cells": 128, "mean_from_the_stack_with_no_layer": 0.071}, "r2SCAN": {"vacuum_step_hafnia_less_silica_eV": -1.037, "slab_gap_eV": 3.162, "highest_filled_state_shares": {"O": 0.96, "Si": 0.0, "Hf": 0.04, "Nb": 0.0}, "lowest_empty_state_shares": {"O": 0.3, "Si": 0.0, "Hf": 0.06, "Nb": 0.64}, "threshold_shift_V": -0.89, "largest_force_left_eV_per_angstrom": 0.104, "dopants": {"Nb": {"effective_coordination_number": 4.63, "oxygen_bond_angstrom": 1.903, "share_of_its_oxygens_on_Si": 0.43, "share_of_its_oxygens_on_Hf": 0.49}}, "Si_O_Si_bridges": 39, "oxygens_on_one_Si": 18, "O_O_bonds": 0}, "structure_from_the_learned_potentials": {"cell_angstrom": [10.5, 10.5, 30.0], "elements": "O O O O Si O O Si Si Si O O Si O O O O Si Si O O O O O Si Si O Si O O O O O Si Si Si O Si Si Si Si O O O O O O Si O O O O O O O O O O Si Si Si O O Si O O Si O O O Si O O O O O Hf O O Hf O O O O Hf O O O O O O O Hf O Hf O Hf O O Hf O O Hf Hf Hf Hf O Hf Hf O O Hf O O Hf O O O O O O Hf Hf O Hf O O O O O Hf Hf Hf O O Hf O Hf O O Hf O O O O O Nb Nb O O O O O O Nb O Nb O O O O Nb O O Nb O O Nb O O O Nb", "tags": "1011010000011000100100010110010101111111100011011001010111101110100100012111122221221221111122111222111211122112121221212111211212122222122112221111111111111111111111111111", "positions_angstrom": [[2.595, 6.738, 10.255], [8.428, 9.501, 7.548], [1.184, 2.769, 9.763], [0.758, 7.131, 16.417], [6.46, 1.243, 6.071], [7.609, 6.899, 12.082], [7.334, 5.438, 5.788], [0.918, 10.482, 6.585], [5.293, 10.36, 8.316], [8.407, 6.592, 6.246], [3.147, 2.494, 6.154], [3.787, 5.923, 15.534], [7.658, 8.462, 11.532], [2.041, 4.934, 6.124], [6.105, 4.55, 8.038], [6.341, 0.931, 7.664], [5.089, 0.131, 9.914], [0.314, 2.493, 8.398], [7.405, 8.448, 8.243], [1.945, 10.088, 10.172], [0.814, 1.424, 7.308], [8.409, 8.034, 5.416], [5.873, 8.886, 7.854], [4.849, 5.312, 10.181], [0.693, 5.272, 6.992], [5.919, 1.43, 10.47], [6.05, 1.865, 12.048], [3.574, 0.929, 6.199], [9.287, 2.164, 8.791], [5.259, 2.729, 9.768], [3.861, 0.274, 7.675], [2.941, 1.417, 11.951], [2.281, 0.068, 5.687], [0.636, 9.495, 9.413], [3.578, 5.752, 11.059], [9.882, 7.429, 15.638], [3.982, 6.529, 12.379], [1.069, 6.564, 9.762], [8.953, 1.259, 10.129], [5.98, 9.316, 13.935], [2.327, 10.414, 11.721], [7.872, 6.982, 7.739], [10.147, 10.115, 5.637], [5.003, 0.852, 5.401], [8.696, 7.486, 16.783], [0.303, 7.973, 9.932], [0.218, 3.897, 7.657], [4.067, 4.377, 15.929], [0.882, 3.221, 12.391], [9.927, 5.966, 6.221], [1.153, 6.205, 8.22], [6.488, 9.24, 12.36], [7.592, 0.254, 5.411], [3.257, 9.194, 12.252], [3.555, 4.084, 8.165], [8.11, 0.468, 13.598], [10.007, 8.847, 14.866], [7.383, 0.944, 10.003], [1.236, 3.868, 10.964], [6.264, 4.364, 6.406], [3.544, 7.884, 13.184], [9.899, 10.448, 9.85], [0.464, 5.264, 10.578], [4.898, 4.13, 9.078], [9.048, 1.875, 11.626], [6.743, 2.852, 5.956], [3.355, 4.049, 6.539], [2.801, 4.322, 11.381], [0.94, 9.397, 7.789], [4.732, 4.597, 5.851], [8.635, 9.6, 5.938], [7.512, 8.473, 9.903], [4.473, 9.49, 22.783], [5.697, 4.205, 20.743], [5.924, 9.722, 18.581], [3.389, 9.67, 18.939], [6.798, 5.847, 17.048], [7.242, 0.744, 24.543], [1.944, 9.488, 22.577], [0.702, 2.49, 24.166], [7.242, 7.746, 24.555], [1.364, 3.467, 14.863], [7.242, 4.239, 24.549], [4.799, 4.244, 24.592], [3.72, 0.407, 15.655], [4.798, 7.738, 24.594], [4.477, 2.492, 22.778], [7.093, 8.971, 15.091], [5.986, 7.816, 20.449], [0.283, 2.878, 19.969], [10.432, 5.699, 18.984], [3.091, 2.313, 19.085], [5.947, 2.491, 24.172], [9.72, 9.49, 22.786], [4.216, 4.157, 19.123], [5.945, 7.737, 17.223], [7.001, 2.476, 20.479], [4.8, 0.743, 24.594], [7.193, 5.999, 22.594], [5.946, 9.49, 24.175], [8.507, 7.724, 20.908], [3.34, 7.822, 20.811], [4.534, 0.838, 18.903], [0.697, 5.991, 24.168], [6.908, 2.496, 16.986], [7.192, 9.602, 20.411], [5.725, 0.765, 20.533], [3.359, 7.741, 23.063], [5.941, 5.992, 24.175], [10.397, 2.981, 17.332], [7.539, 0.531, 16.808], [8.606, 7.742, 23.076], [8.328, 9.12, 18.693], [7.192, 9.492, 22.59], [6.783, 5.892, 20.54], [4.476, 5.993, 22.775], [10.054, 4.244, 24.596], [2.359, 1.183, 14.373], [1.995, 7.744, 24.541], [0.502, 8.664, 19.627], [9.722, 5.994, 22.782], [4.618, 7.949, 18.932], [2.104, 9.281, 20.468], [2.653, 0.747, 20.962], [3.362, 4.242, 23.06], [6.906, 5.988, 14.941], [5.318, 5.846, 18.785], [1.949, 2.493, 22.577], [8.316, 4.218, 20.786], [1.995, 4.238, 24.534], [9.539, 7.44, 19.171], [3.364, 0.741, 23.06], [8.61, 4.243, 23.075], [10.055, 0.742, 24.595], [9.724, 2.494, 22.782], [0.7, 9.488, 24.167], [7.865, 6.021, 18.851], [8.612, 0.742, 23.072], [1.995, 0.739, 24.531], [3.081, 7.074, 17.932], [9.375, 4.047, 18.791], [1.946, 5.997, 22.581], [10.053, 7.739, 24.599], [7.197, 2.497, 22.588], [4.882, 8.131, 14.052], [2.133, 1.118, 16.869], [2.645, 7.336, 16.135], [2.495, 2.738, 13.395], [5.181, 0.172, 14.301], [2.295, 7.63, 14.155], [0.909, 10.36, 12.566], [3.917, 3.476, 14.545], [5.625, 2.73, 18.767], [8.043, 2.382, 18.769], [0.813, 2.106, 16.029], [9.057, 9.033, 12.142], [9.832, 10.158, 13.541], [4.98, 1.235, 16.94], [9.605, 6.317, 14.472], [3.267, 4.098, 17.299], [5.622, 4.226, 16.478], [8.033, 5.813, 13.558], [8.259, 0.738, 20.976], [2.958, 4.174, 20.796], [1.935, 2.565, 20.561], [8.074, 4.247, 17.08], [10.202, 1.045, 14.928], [7.575, 2.188, 13.136], [7.132, 2.544, 14.878], [3.33, 9.079, 16.193], [8.125, 4.096, 12.919], [7.268, 9.243, 17.038]]}, "structure_after_r2SCAN": {"cell_angstrom": [10.5, 10.5, 30.0], "elements": "O O O O Si O O Si Si Si O O Si O O O O Si Si O O O O O Si Si O Si O O O O O Si Si Si O Si Si Si Si O O O O O O Si O O O O O O O O O O Si Si Si O O Si O O Si O O O Si O O O O O Hf O O Hf O O O O Hf O O O O O O O Hf O Hf O Hf O O Hf O O Hf Hf Hf Hf O Hf Hf O O Hf O O Hf O O O O O O Hf Hf O Hf O O O O O Hf Hf Hf O O Hf O Hf O O Hf O O O O O Nb Nb O O O O O O Nb O Nb O O O O Nb O O Nb O O Nb O O O Nb", "tags": "1011010000011000100100010110010101111111100011011001010111101110100100012111122221221221111122111222111211122112121221212111211212122222122112221111111111111111111111111111", "positions_angstrom": [[2.574, 6.715, 10.274], [8.428, 9.501, 7.548], [1.203, 2.733, 9.74], [0.846, 6.87, 16.308], [6.46, 1.243, 6.071], [7.646, 6.739, 11.924], [7.334, 5.438, 5.788], [0.918, 10.482, 6.585], [5.293, 10.36, 8.316], [8.407, 6.592, 6.246], [3.147, 2.494, 6.154], [3.909, 5.722, 15.381], [7.734, 8.322, 11.48], [2.041, 4.934, 6.124], [6.105, 4.55, 8.038], [6.341, 0.931, 7.664], [5.1, 0.122, 9.911], [0.314, 2.493, 8.398], [7.405, 8.448, 8.243], [1.986, 9.991, 10.125], [0.814, 1.424, 7.308], [8.409, 8.034, 5.416], [5.873, 8.886, 7.854], [4.87, 5.338, 10.141], [0.693, 5.272, 6.992], [5.927, 1.421, 10.455], [6.067, 1.8, 12.038], [3.574, 0.929, 6.199], [9.287, 2.164, 8.791], [5.257, 2.73, 9.776], [3.861, 0.274, 7.675], [2.999, 1.298, 11.862], [2.281, 0.068, 5.687], [0.642, 9.448, 9.402], [3.584, 5.712, 11.017], [10.0, 7.218, 15.5], [4.006, 6.411, 12.364], [1.055, 6.53, 9.767], [8.973, 1.214, 10.094], [6.094, 9.16, 13.845], [2.382, 10.296, 11.669], [7.872, 6.982, 7.739], [10.147, 10.115, 5.637], [5.003, 0.852, 5.401], [8.79, 7.205, 16.62], [0.284, 7.935, 9.923], [0.218, 3.897, 7.657], [4.202, 4.167, 15.734], [0.966, 3.15, 12.356], [9.927, 5.966, 6.221], [1.153, 6.205, 8.22], [6.555, 9.106, 12.268], [7.592, 0.254, 5.411], [3.333, 9.09, 12.196], [3.555, 4.084, 8.165], [8.195, 0.301, 13.491], [10.133, 8.694, 14.852], [7.396, 0.948, 9.986], [1.26, 3.83, 10.936], [6.264, 4.364, 6.406], [3.607, 7.785, 13.136], [9.913, 10.409, 9.82], [0.463, 5.22, 10.578], [4.898, 4.13, 9.078], [9.147, 1.78, 11.596], [6.743, 2.852, 5.956], [3.355, 4.049, 6.539], [2.837, 4.263, 11.272], [0.94, 9.397, 7.789], [4.732, 4.597, 5.851], [8.635, 9.6, 5.938], [7.568, 8.459, 9.873], [4.543, 9.182, 22.582], [5.77, 3.924, 20.558], [6.026, 9.46, 18.412], [3.496, 9.359, 18.781], [6.934, 5.58, 16.87], [7.312, 0.436, 24.341], [2.014, 9.181, 22.376], [0.772, 2.183, 23.964], [7.312, 7.439, 24.353], [1.545, 3.299, 14.802], [7.312, 3.932, 24.348], [4.869, 3.937, 24.39], [3.79, 0.12, 15.549], [4.868, 7.431, 24.393], [4.548, 2.185, 22.577], [7.244, 8.725, 14.926], [6.078, 7.528, 20.255], [0.351, 2.598, 19.819], [10.556, 5.413, 18.842], [3.168, 2.068, 18.882], [6.017, 2.183, 23.97], [9.79, 9.182, 22.584], [4.3, 3.89, 18.932], [6.072, 7.467, 17.057], [7.08, 2.19, 20.291], [4.87, 0.435, 24.393], [7.263, 5.692, 22.392], [6.016, 9.182, 23.974], [8.604, 7.423, 20.708], [3.416, 7.515, 20.624], [4.58, 0.558, 18.776], [0.767, 5.683, 23.966], [6.994, 2.222, 16.851], [7.291, 9.313, 20.217], [5.815, 0.485, 20.368], [3.429, 7.433, 22.861], [6.012, 5.684, 23.974], [10.563, 2.753, 17.2], [7.617, 0.271, 16.649], [8.676, 7.435, 22.875], [8.447, 8.854, 18.512], [7.262, 9.184, 22.388], [6.87, 5.6, 20.347], [4.546, 5.685, 22.574], [10.124, 3.937, 24.395], [2.495, 1.036, 14.299], [2.065, 7.436, 24.34], [0.606, 8.377, 19.407], [9.792, 5.687, 22.58], [4.726, 7.665, 18.749], [2.194, 8.975, 20.277], [2.794, 0.457, 20.734], [3.432, 3.934, 22.858], [7.014, 5.782, 14.774], [5.442, 5.558, 18.599], [2.019, 2.186, 22.376], [8.393, 3.926, 20.602], [2.065, 3.93, 24.333], [9.65, 7.145, 18.974], [3.434, 0.433, 22.859], [8.68, 3.935, 22.873], [10.125, 0.435, 24.393], [9.795, 2.187, 22.581], [0.77, 9.181, 23.965], [7.987, 5.735, 18.678], [8.682, 0.434, 22.87], [2.065, 0.431, 24.329], [3.17, 6.721, 17.825], [9.475, 3.786, 18.631], [2.016, 5.69, 22.38], [10.123, 7.431, 24.397], [7.267, 2.189, 22.386], [4.963, 8.008, 13.971], [2.194, 0.749, 16.783], [2.743, 7.079, 16.046], [2.596, 2.611, 13.303], [5.322, 0.011, 14.246], [2.357, 7.526, 14.104], [0.975, 10.226, 12.516], [4.09, 3.344, 14.305], [5.71, 2.452, 18.604], [8.145, 2.098, 18.595], [0.989, 1.87, 15.92], [9.137, 8.834, 12.124], [9.909, 9.979, 13.504], [5.032, 0.961, 16.816], [9.728, 6.175, 14.274], [3.377, 3.801, 17.065], [5.738, 3.987, 16.302], [8.14, 5.664, 13.39], [8.353, 0.437, 20.775], [3.039, 3.884, 20.601], [2.014, 2.28, 20.368], [8.189, 3.967, 16.918], [10.301, 0.907, 14.816], [7.664, 2.04, 13.038], [7.264, 2.372, 14.776], [3.52, 8.781, 16.166], [8.199, 3.95, 12.773], [7.37, 8.978, 16.887]]}, "run_times": ["melt and quench of 2 cells with the learned potential PET-MAD, 64 runs (172 atoms): 2,460 to 5,323 s each on 4 vCPUs (AMD EPYC, Intel Xeon).", "r²SCAN relaxation, 128 runs (172 atoms): 103 to 619 s each on 16 vCPUs (AMD EPYC, Intel Xeon).", "HSE06 single point, 4 runs (172 atoms): 422 to 573 s each on 16 vCPUs (AMD EPYC)."]}